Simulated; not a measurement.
{"formula": "Ac2BiScS6", "space_group": "P2_1/c", "property": "electric field gradients and quadrupole couplings", "method": {"name": "r²SCAN+rVV10", "program": "dft", "known_error": "In our tests on 74 crystals, 83 quadrupole couplings of various elements lay typically 10% from the measured ones, and within 25% four times in five, though small ones can be far off."}, "notes": ["The gradients are for atoms at rest. Vzz is the tensor's principal value of largest size. A coupling is the size of eQVzz/h, for the isotope's tabulated quadrupole moment Q (Stone, IAEA, INDC(NDS)-0833, 2021, and for Bi arXiv:2503.19488). A site's number counts its element's sites in the structure's order. The gradients are calculated with harder PAW data than usual, which can change the gradients at elements other than Bi by about a tenth.", "Spin–orbit coupling is left out, which can move the gradients at and beside Bi. In our tests it moved some heavy elements' by next to nothing, and Bi's in Bi₂Se₃ by over half.", "The remaining notes are on the crystal's structure and ground state.", "Without spin–orbit coupling, the gap in r²SCAN+rVV10 of a compound of Pb, Bi or Po can be far wider than the real one, as it is in PbTe and Bi₂Te₃.", "With spin–orbit coupling a gap in r²SCAN+rVV10 is usually too narrow, so it needn't be nearer the real one than the gap without."], "values": {"sites": {"Bi": {"Vzz_1e21_V_per_m2": 9.56, "asymmetry": 0.66, "Vzz_axis": "towards a neighbouring S", "isotope": "209Bi", "quadrupole_coupling_size_MHz": 97.5, "highest_NQR_line_MHz": 15.7}, "Sc": {"Vzz_1e21_V_per_m2": 1.51, "asymmetry": 0.33, "isotope": "45Sc", "quadrupole_coupling_size_MHz": 8.03, "highest_NQR_line_MHz": 1.7}, "Ac": {"Vzz_1e21_V_per_m2": -19.6, "asymmetry": 0.31}, "S1": {"Vzz_1e21_V_per_m2": 5.52, "asymmetry": 0.66, "isotope": "33S", "quadrupole_coupling_size_MHz": 9.26, "highest_NQR_line_MHz": 4.96}, "S2": {"Vzz_1e21_V_per_m2": 4.83, "asymmetry": 0.52, "isotope": "33S", "quadrupole_coupling_size_MHz": 8.11, "highest_NQR_line_MHz": 4.24}, "S3": {"Vzz_1e21_V_per_m2": 5.14, "asymmetry": 0.4, "isotope": "33S", "quadrupole_coupling_size_MHz": 8.62, "highest_NQR_line_MHz": 4.42}}}, "structure": {"cell": {"a": 6.818, "b": 7.496, "c": 12.054, "beta": 124.3}, "sites": [["Bi", "2a", 0, 0, 0], ["Sc", "2d", 0.5, 0, 0.5], ["Ac", "4e", 0.2169, 0.0923, 0.75], ["S", "4e", 0.1326, 0.1793, 0.443], ["S", "4e", 0.2707, 0.6982, 0.4381], ["S", "4e", 0.3845, 0.0381, 0.2605]], "relaxed_in": "r²SCAN+rVV10", "starting_structure": "a calculated one from the Alexandria database"}, "ground_state": {"method": "r²SCAN+rVV10", "program": "dft", "energy_above_hull_meV_per_atom": 18, "magnetic_order": "none"}, "notes_on_the_results": {"notes": ["By Löwdin's projections, Bi's p orbital along the axis of Vzz holds 0.68 electrons, and the two across it 0.70 each on average. These counts move charge from anions to cations, so they compare only between sites with like neighbours, and to about 0.03 electron. In our tests an imbalance of under 0.2 electron followed the gradient poorly."]}, "run_times": {"this_property": ["r²SCAN+rVV10 single point with electric field gradients (20 atoms, 72 k-points, 800 eV cutoff): 46 s on 16 vCPUs (Intel Xeon).", "r²SCAN+rVV10 single point (20 atoms, 72 k-points): 37 s on 16 vCPUs (Intel Xeon).", "Together these used 22 vCPU-minutes."]}}